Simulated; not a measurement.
{"formula": "C36H12F4N4", "space_group": "P-1", "property": "Bader charges", "method": {"name": "r²SCAN+rVV10, with Bader's analysis of the density", "program": "our DFT code", "known_error": "In our tests on over 100 crystals, our DFT code's and VASP's mean charges of an element differed by 0.01 e in the median, and by about 0.3 e at most, in perchlorates, where our DFT code's match a calculation with all the electrons."}, "notes": ["Sites are numbered by element in the order of the structure's list, and are given only where an element's atoms differ by 0.05 e or more.", "A Bader charge is not an oxidation state: in a salt it's usually smaller, and in an alloy it also counts how the atoms share the space.", "Our own script averages the atoms' charges, and gives any maximum of the density on a bond between two like atoms of a non-metal or metalloid to those atoms."], "caution": "The crystal's structure or ground state is in some doubt; see the notes after the results.", "structure": {"cell": {"a": 6.888, "b": 8.556, "c": 11.21, "alpha": 109.78, "beta": 105.17, "gamma": 90.19}, "sites": [["C", "2i", 0.0223, 0.1942, 0.2511], ["C", "2i", 0.0432, 0.1184, 0.4448], ["C", "2i", 0.0596, 0.0407, 0.6388], ["C", "2i", 0.0765, 0.9603, 0.8296], ["C", "2i", 0.0868, 0.2366, 0.3896], ["C", "2i", 0.1029, 0.1588, 0.5835], ["C", "2i", 0.1193, 0.0816, 0.7775], ["C", "2i", 0.1944, 0.3932, 0.4756], ["C", "2i", 0.2078, 0.3174, 0.6673], ["C", "2i", 0.221, 0.2417, 0.8589], ["C", "2i", 0.2531, 0.4323, 0.6095], ["C", "2i", 0.2643, 0.3555, 0.8053], ["C", "2i", 0.2848, 0.8073, 0.1238], ["C", "2i", 0.3971, 0.8506, 0.4087], ["C", "2i", 0.3963, 0.9522, 0.2257], ["C", "2i", 0.445, 0.0766, 0.1781], ["C", "2i", 0.4458, 0.8752, 0.5398], ["C", "2i", 0.4476, 0.9746, 0.3599], ["H", "2i", 0.0511, 0.2854, 0.2084], ["H", "2i", 0.1261, 0.9909, 0.9357], ["H", "2i", 0.2279, 0.482, 0.4322], ["H", "2i", 0.2652, 0.2729, 0.965], ["H", "2i", 0.334, 0.5524, 0.6747], ["H", "2i", 0.3412, 0.4776, 0.8689], ["N", "2i", 0.1901, 0.6961, 0.0346], ["N", "2i", 0.4801, 0.1735, 0.1332], ["F", "2i", 0.2977, 0.7058, 0.3238], ["F", "2i", 0.39, 0.7527, 0.5754]], "relaxed_in": "r²SCAN+rVV10", "starting_structure": "a measured one from the Crystallography Open Database"}, "values": {"mean_charges_e": {"C": 0.18, "H": 0.09, "N": -1.21, "F": -0.67}, "charges_of_unlike_sites_e": {"C1": -0.03, "C2": -0.02, "C3": -0.03, "C4": -0.03, "C5": -0.01, "C6": -0.03, "C7": -0.01, "C8": -0.03, "C9": -0.02, "C10": -0.03, "C11": -0.03, "C12": -0.02, "C13": 0.98, "C14": 0.65, "C15": 0.22, "C16": 0.97, "C17": 0.63, "C18": 0.09}, "mean_basin_volumes_Å3": {"C": 9.5, "H": 6.7, "N": 22.9, "F": 14.4}}, "ground_state": {"method": "r²SCAN+rVV10", "program": "our DFT code", "energy_above_hull_meV_per_atom": 357, "magnetic_order": "none"}, "notes_on_the_results": {"notes": ["The basins leave out 4% of the cell, where the density is under 0.001 electrons per bohr³.", "The remaining notes are on the crystal's structure and ground state.", "In our tests on crystals of molecules, so narrow a gap in r²SCAN+rVV10 was typically 25 to 40% narrower than HSE06's, which may itself be too narrow."]}, "run_times": {"this_property": ["Our DFT code, r²SCAN+rVV10 single point with Bader charges (56 atoms, 72 k-points): 44 s on 16 vCPUs (Intel Xeon)."]}}